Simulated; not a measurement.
{"formula": "Y4NiRh", "space_group": "C2/c", "property": "Bader charges", "method": {"name": "r²SCAN, with Bader's analysis of the density", "program": "our DFT code", "known_error": "In our tests on over 100 crystals, our DFT code's and VASP's mean charges of an element differed by 0.01 e in the median, and by about 0.3 e at most, in perchlorates, where our DFT code's match a calculation with all the electrons."}, "notes": ["Sites are numbered by element in the order of the structure's list, and are given only where an element's atoms differ by 0.05 e or more.", "A Bader charge is not an oxidation state: in a salt it's usually smaller, and in an alloy it also counts how the atoms share the space.", "Our own script averages the atoms' charges, and gives any maximum of the density on a bond between two like atoms of a non-metal or metalloid to those atoms.", "Electrons between the atoms, as in an electride, count as an atom's unless the density has a maximum there."], "values": {"mean_charges_e": {"Y": 1.23, "Ni": -2.12, "Rh": -2.8}, "charges_of_unlike_sites_e": {"Y1": 1.3, "Y2": 1.16}, "mean_basin_volumes_Å3": {"Y": 20.9, "Ni": 27.8, "Rh": 38.3}}, "structure": {"cell": {"a": 8.857, "b": 13.266, "c": 6.328, "beta": 126.37}, "sites": [["Y", "8f", 0.1371, 0.1811, 0.1098], ["Y", "8f", 0.2037, 0.4383, 0.2679], ["Ni", "4e", 0, 0.9969, 0.25], ["Rh", "4e", 0, 0.6372, 0.25]], "relaxed_in": "r²SCAN", "starting_structure": "a calculated one from the Alexandria database"}, "ground_state": {"method": "r²SCAN", "program": "our DFT code", "energy_above_hull_meV_per_atom": 68, "magnetic_order": "none"}, "run_times": {"this_property": ["Our DFT code, r²SCAN single point with Bader charges (12 atoms, 320 k-points): 25 s on 16 vCPUs (AMD EPYC)."]}}